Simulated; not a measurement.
{"formula": "Mn2FeAl3", "space_group": "P4/mmm", "property": "orbital make-up of the electronic states", "method": {"name": "r²SCAN, with Löwdin's projections of the states", "program": "our DFT code", "known_error": "In our tests on 61 crystals, our DFT code and VASP agreed within 0.05 eV on a centre and 1 point on a share nine times in ten, but another choice of orbitals often changes a share by 10 to 60% of itself, and typically moves a centre by 0.1 eV, or by 0.3 for an early metal's d and 0.7 for a metal's p."}, "notes": ["Our DFT code projects the states on free atoms' orbitals, made orthogonal by Löwdin's method, and our own script averages over energy, so counts and shares are approximate.", "A shell's centre is the mean energy of the middle 80% of its filled states, over all its element's atoms, and its marks are the means around their 10% and 90% points. Its count includes its share of the bonds, so a formally empty shell has one too.", "Energies are from the Fermi level, and states are counted down to −12 eV, or −17 for Al 3p. A shell may have gaps between its marks, so its centre is a mean and needn't be a level. Weight in a distant band can pull a mark far out, and the centre too.", "Densities of states are of both spins, and are converged to about 5%, except beside narrow peaks and in dips. Those at the Fermi level are averaged over about 0.1 eV, so beside a steep edge they take in its tail.", "The rest of the states lies in shells that aren't named, such as most elements' outer s, or in no orbital, as between the atoms. Most metals' empty p shells aren't projected on, so their neighbours' counts and shares take in part of that weight.", "The remaining notes are on the crystal's structure and ground state.", "r²SCAN puts the magnetic metals Cr, Fe and Co too low in energy beside many of their compounds, so one that has been made can seem unstable, most of all where that element is among its competing phases.", "r²SCAN can give a metal moments that are too large, or that the real one lacks, and can choose the wrong order."], "structure": {"cell": {"a": 2.717, "c": 10.779}, "sites": [["Mn", "2g", 0, 0, 0.3319], ["Fe", "1a", 0, 0, 0], ["Al", "1d", 0.5, 0.5, 0.5], ["Al", "2h", 0.5, 0.5, 0.1657]], "relaxed_in": "r²SCAN", "starting_structure": "a calculated one from the Alexandria database"}, "values": {"filled_shells": {"Mn 3d": {"electrons_per_atom": 5.9, "centre_eV": -2.36, "lower_mark_eV": -4.3, "upper_mark_eV": -0.8}, "Fe 3d": {"electrons_per_atom": 6.8, "centre_eV": -2.91, "lower_mark_eV": -4.7, "upper_mark_eV": -1.0}, "Al 3p": {"electrons_per_atom": 2.5, "centre_eV": -4.01, "lower_mark_eV": -7.9, "upper_mark_eV": -1.1}}, "states_at_the_fermi_level_per_eV_per_atom": 0.48, "mean_states_per_eV_per_atom_in_ranges_from_the_fermi_level": {"−1.5 to 0 eV": 0.59, "−0.3 to 0 eV": 0.37, "0 to 0.3 eV": 0.62, "0 to 1.5 eV": 0.59}, "shares_at_the_fermi_level_percent": {"Mn 3d": 45, "Fe 3d": 27, "Al 3p": 18, "the rest": 9}, "states_at_the_fermi_level_per_eV_per_atom_of_its_element": {"Mn 3d": 0.65, "Fe 3d": 0.79, "Al 3p": 0.17}}, "ground_state": {"method": "r²SCAN", "program": "our DFT code", "energy_above_hull_meV_per_atom": 17, "magnetic_order": "ferrimagnetic"}, "notes_on_the_results": {"notes": ["Within 1.5 eV of the Fermi level the density of states, per eV and atom and averaged over about 0.1 eV, is highest (0.90) at the lower end of that range. Within 1.5 eV of the Fermi level it is lowest (0.35) at −0.20 eV."]}, "run_times": {"this_property": ["Our DFT code, r²SCAN single point with density of states (6 atoms, 676 k-points, 3,456-point k-mesh for the density of states, spin-polarised): 16 s on 16 vCPUs (AMD EPYC)."]}}